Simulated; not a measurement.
{"fragment": "SiCl2", "formula": "SiCl2", "face": "TaSi₂(10-12)", "about": "Part of a network of reactions for the thermal atomic layer deposition of TaSi2 on itself. The slab was cut from the crystal at rev-vdW-DF2's lattice (a = 4.800, c = 6.586 Å), and is 7.6 Å thick, with its lowest 52% of atoms held and Si outermost. In rev-vdW-DF2 it had the lowest surface energy of 24 endings of 6 low-index faces that aren't polar, each in its smallest cell, at chemical potentials midway between those of the film's equilibria with its two neighbouring solids. In rev-vdW-DF2's tests of this slab with Cl, CO and an adatom, a finer k-mesh than the energies' moved an energy of adsorption by up to 0.009 eV (0.6%), a wider cell (where the site was the same) by 0.01 eV (0.7%), and more held layers by 0.06 eV (3.8%), where the percentages are of those energies' mean size.", "method": "Plane-wave PAW DFT. rev-vdW-DF2 made the structures and vibrations, from starts that learned potentials proposed, and r²SCAN+rVV10, optB88-vdW and RPBE are single points on those structures. optB88-vdW is close kin to rev-vdW-DF2, so their agreement shows little, and RPBE has no dispersion, so it binds large fragments too weakly. A star marks what is adsorbed. Each fragment is alone in its cell on a clean face, where a film that grows is crowded and rough. Energies are electronic, with no zero-point energy unless they say so. The slab is Ta27Si60, with its lowest 45 atoms held, in a cell of 1.53 nm² by 25 Å, with a dipole correction. Its k-mesh is 2×2 shifted for structures and 3×3 shifted for energies, which are extrapolated from a Gaussian smearing of 0.2 eV. Each energy had a search for lower electronic states. rev-vdW-DF2's also tested for a magnet, and the other methods have spin only where it found one. Free molecules and solids were relaxed in rev-vdW-DF2 too, in cells and meshes of their own, and each method has one cutoff for them and the slab. Atoms count as bonded within 1.22 times the sum of their covalent radii plus 0.1 Å, and hollows of different stacking aren't told apart. Wavenumbers are with the slab held still, so by the reduced mass the stretch of a bond to one of its atoms is too low, by up to about half where that atom is much the lighter.", "search": "The learned potential PET-MAD relaxed 112 starts, which were made by docking it at random sites. It then tried 64 changes to the lowest. Another learned potential relaxed 144 more starts. DFT relaxed 5 of the proposed structures.", "known_errors": ["Against 9 binding energies of H, O and small molecules on Ru, Rh and Ir, derived from measurements, the mean absolute error was 0.33 eV (29% of the mean size) in rev-vdW-DF2, 0.49 (43%) in r²SCAN+rVV10, 0.33 (29%) in optB88-vdW and 0.29 (25%) in RPBE. In rev-vdW-DF2, all of them were too strong. RPBE's error is mostly that of NH₃ and two alkanes, which it binds too weakly or not at all. In rev-vdW-DF2, 7 differences between them of over 0.2 eV (0.61 on average) were 25% off, and 100% had the right sign. So rev-vdW-DF2 missed our pass mark (0.2 eV and 25%, with differences under 50% off and 85% right in sign). Trends between faces are barely tested. No measured case had a halogen, a precursor or a large ligand, or was on Mo or a compound.", "A random 75 early fragments were searched again, about three times as hard and from another seed. In rev-vdW-DF2 that found a state over 0.1 eV lower (3% of a mean formation energy) in 6 of them, by at most 0.8 eV. The larger ones among them had had about 50 to 65 starts on PET-MAD, where later ones have 112."], "first_starts_that_became_something_else_on_PET-MAD": {"SiCl* + Cl*": 27, "2 Cl* + Si*": 1}, "adsorption_energy_eV": {"reaction": "SiCl2(g) → SiCl2*", "rev-vdW-DF2": -2.0, "r²SCAN+rVV10": -2.32, "optB88-vdW": -1.97, "RPBE": -1.36, "range": "0.96 eV, 50% of their mean size (0.35 eV without RPBE)", "signs": "agree"}, "formation_energy_eV": {"reaction": "2 HCl(g) + SiH4(g) → SiCl2* + 3 H2(g)", "rev-vdW-DF2": -2.2, "r²SCAN+rVV10": -2.23, "optB88-vdW": -2.23, "RPBE": -1.44, "range": "0.79 eV, 39% of their mean size (0.03 eV without RPBE)", "signs": "agree"}, "desorption": {"about": "Whole, by detailed balance with an ideal gas, assuming that every collision sticks with no barrier, on 15 sites a nm². It may react sooner. The adsorbate's atoms vibrate harmonically on a rigid slab, with imaginary modes and those under 50 cm⁻¹ raised to that, which understates the entropy of what is loosely bound.", "°C": [200, 300, 400], "rev-vdW-DF2_zero_point_change_on_adsorbing_eV": 0.04, "free_energy_of_adsorption_at_10_Pa_eV": {"rev-vdW-DF2": [-0.71, -0.46, -0.21], "r²SCAN+rVV10": [-1.03, -0.78, -0.53], "optB88-vdW": [-0.69, -0.44, -0.19], "RPBE": [-0.07, 0.18, 0.43]}, "log10_rate_constant_per_s": {"rev-vdW-DF2": [-3.7, -0.2, 2.2], "r²SCAN+rVV10": [-7.0, -3.0, -0.1], "optB88-vdW": [-3.4, 0.0, 2.4], "RPBE": [3.2, 5.5, 7.1], "range": [10.2, 8.5, 7.2], "range_without_RPBE": [3.6, 3.0, 2.5]}}, "in_rev-vdW-DF2": {"bonded": "Si to 1 Si and 1 Ta", "bonds_to_the_slab_Å": {"Si2–Ta(s)": [2.53], "Si2–Si(s)": [2.53]}, "own_bonds_Å": {"Cl1–Si2": 2.08, "Si2–Cl3": 2.08}, "bader_charge_e": -0.22, "bader_charges_e": {"Cl1": -0.73, "Si2": 1.24, "Cl3": -0.73}, "work_function_eV": {"clean": 4.94, "with_it": 5.08}, "d_band_centre_of_the_bonded_atoms_when_clean_eV": 0.62, "largest_move_of_a_slab_atom_Å": 0.13, "wavenumbers_cm-1": "27 53 57 115 126 167 237 505 516", "poses_and_their_eV_above_it_on_the_structures_mesh": [["Si to 1 Si and 1 Ta", 0.0], ["Si to 2 Si and 1 Ta; Cl to 1 Ta", 0.08], ["Cl to 1 Ta; Si to 1 Si and 1 Ta", 0.1]], "structure_Å": "Cl1 0.00 0.00 2.94; Si2 -0.39 1.59 1.65; Cl3 -1.35 2.99 2.85; Ta(s) 0.39 1.81 -0.75; Si(s) -2.03 0.58 0.00"}, "run_times": ["a search for a fragment's poses with the learned potential PET-MAD (90 atoms): 539 s on 16 vCPUs (AMD EPYC).", "relaxations with a learned potential, and not DFT (90 atoms): 24 s on one shared H100.", "rev-vdW-DF2 relaxation of a slab, 6 runs (87 to 90 atoms): 36 to 150 s each on 16 vCPUs (AMD EPYC).", "rev-vdW-DF2 single point on a slab, with a search for lower electronic states, 3 runs (87 to 90 atoms): 24 to 333 s each on 16 vCPUs (AMD EPYC).", "r²SCAN+rVV10 single point on a slab, with a search for lower electronic states, 2 runs (87 to 90 atoms): 135 to 190 s each on 16 vCPUs (AMD EPYC).", "optB88-vdW single point on a slab, with a search for lower electronic states, 2 runs (87 to 90 atoms): 43 to 82 s each on 16 vCPUs (AMD EPYC).", "RPBE single point on a slab, with a search for lower electronic states, 2 runs (87 to 90 atoms): 48 to 67 s each on 16 vCPUs (AMD EPYC).", "rev-vdW-DF2 force constants of an adsorbate by finite differences in the DFT code (90 atoms): 452 s on 16 vCPUs (AMD EPYC)."]}